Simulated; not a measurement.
{"material": "amorphous SiO₂/largely crystalline HfO₂ with an oxide layer of 50% Ta and 50% Y", "family": "dipole layers between amorphous silica and largely crystalline hafnia", "design": {"dopant": "Y", "codopant": "Ta", "share": 50}, "added_cations_1e14_per_cm2": {"Ta": 3.63, "Y": 3.63}, "method": "Learned potentials made this structure. NEP89 quenched the two films, and PET-MAD relaxed them, and then, with every mass set to 25 u, melted the middle of the stack at 5000 K, held it at 3200 K for 4.5 ps, cooled it to 1400 K in 9 ps and then to 100 K, and relaxed it. r²SCAN at 500 eV (PAW, Γ point, dipole correction) then relaxed it for up to 12 steps, towards 0.12 eV/Å. Atoms tagged 0 stayed where the potentials put them, and those tagged 2 moved as one body. The undoped stacks' and crystalline oxides' values were calculated beforehand in the DFT code, with the same PAW files. A threshold shift is the vacuum step of a blank, which is the same stack with a layer of HfO₂, less this stack's.", "check_against_measurements": "This method missed its check: for six elements, differences between mean shifts were 0.32 V off, where 0.25 was allowed and predicting no change gives 0.44. That supports a large change's direction, and not its size. The other quantities are unchecked. Measured with Y alone, in other stacks: −0.14 V for 0.1 nm of its oxide, and −0.22 V for 0.7 nm (Zheng et al., IEEE Transactions on Electron Devices, 2022).", "limits": "There is no silicon channel, gate metal or fixed charge, and the layer was put at the interface by hand. The potentials have no explicit long-range electrostatics. PET-MAD's energies favour large dipoles more than r²SCAN's do, so it probably exaggerates differences between layers. The slab's free faces can set its gap. The melt's height is fixed by an assumed volume for each oxide, which the added thickness mostly repeats.", "note": "This is one small glass. Its step scatters from glass to glass by 0.6 to 1.2 V, depending on the layer, so only the mean of many is a prediction. A state's shares are as the DFT code divides it among the atoms, and another division would give other shares.", "zero_of_the_shifts": "The blank only adds HfO₂ to HfO₂, which should shift nothing, yet its vacuum step lies 0.26 ± 0.05 V from that of the stack with no layer, for an unknown cause. So the zero of these shifts is unsure by about that much, and those from the blank were mostly more negative than the measured ones. This layer's mean shift is negative from the blank and positive from the stack with no layer, so the calculation doesn't show which way it moves a threshold.", "threshold_shift_of_all_cells_V": {"mean": -0.255, "standard_error": 0.076, "cells": 125, "mean_from_the_stack_with_no_layer": 0.014}, "r2SCAN": {"vacuum_step_hafnia_less_silica_eV": -1.741, "slab_gap_eV": 3.689, "highest_filled_state_shares": {"O": 0.95, "Si": 0.04, "Hf": 0.0, "Ta": 0.0, "Y": 0.01}, "lowest_empty_state_shares": {"O": 0.39, "Si": 0.0, "Hf": 0.58, "Ta": 0.03, "Y": 0.0}, "threshold_shift_V": 0.967, "largest_force_left_eV_per_angstrom": 0.116, "dopants": {"Ta": {"effective_coordination_number": 4.45, "oxygen_bond_angstrom": 1.911, "share_of_its_oxygens_on_Si": 0.12, "share_of_its_oxygens_on_Hf": 0.5}, "Y": {"effective_coordination_number": 6.14, "oxygen_bond_angstrom": 2.317, "share_of_its_oxygens_on_Si": 0.31, "share_of_its_oxygens_on_Hf": 0.54}}, "Si_O_Si_bridges": 45, "oxygens_on_one_Si": 6, "O_O_bonds": 0}, "structure_from_the_learned_potentials": {"cell_angstrom": [10.5, 10.5, 30.0], "elements": "O O O O O O Si O O O O Si O Si O O O O O O Si Si O O O Si O O Si Si O O Si O O O Si Si O O O Si O Si O Si O O O O O Si Si Si O O Si Si O Si O Si O Si O O O Si O O O Si O O O Hf O O O Hf Hf Hf O O O Hf Hf O O O O O O O O O O O Hf O O Hf O Hf O Hf O O Hf Hf O O Hf O O Hf Hf Hf O O O O O Hf Hf Hf O O O O O O Hf O O O Hf Hf O O Hf Hf O O O O O O O Ta Ta Y O O O O O Ta Y O O Ta O O O Y Y O", "tags": "100011010110110101000100011010111101001101001011100110001101101100100010121122221211212212122221111112212112212121122112222121111212211211122212111111111111111111111111", "positions_angstrom": [[10.405, 6.794, 16.673], [0.661, 9.747, 8.401], [6.392, 0.08, 6.136], [7.056, 6.276, 8.025], [0.047, 1.02, 13.173], [6.685, 4.392, 10.003], [3.548, 4.322, 8.647], [0.711, 0.445, 10.602], [1.014, 5.761, 5.778], [2.305, 8.852, 10.559], [6.041, 7.727, 13.829], [2.032, 4.522, 6.077], [4.694, 6.436, 12.001], [6.658, 9.616, 10.147], [0.21, 8.219, 6.283], [8.518, 2.038, 9.646], [8.786, 9.761, 7.125], [3.611, 5.333, 9.894], [6.623, 9.384, 8.55], [3.448, 2.837, 9.295], [7.683, 5.137, 8.956], [5.318, 7.861, 12.364], [4.848, 4.446, 7.678], [6.923, 8.059, 6.2], [3.56, 4.6, 5.425], [10.299, 6.156, 9.829], [4.899, 3.899, 11.778], [0.083, 6.417, 8.189], [1.647, 10.027, 9.645], [8.781, 2.547, 8.15], [7.155, 2.386, 11.71], [2.466, 5.014, 12.266], [2.633, 9.201, 12.129], [4.127, 8.901, 12.598], [0.452, 0.403, 6.022], [2.485, 0.29, 12.453], [10.4, 6.648, 6.579], [6.131, 1.59, 6.703], [0.567, 4.834, 10.438], [9.56, 9.102, 12.62], [1.228, 3.154, 5.628], [1.092, 4.179, 11.856], [7.602, 1.926, 7.262], [0.953, 1.858, 6.589], [0.066, 7.352, 10.899], [5.069, 4.354, 6.071], [8.716, 5.899, 9.932], [6.195, 8.396, 11.095], [5.963, 0.621, 10.288], [2.431, 1.623, 7.198], [10.278, 2.245, 7.643], [1.186, 1.132, 11.997], [7.463, 1.25, 10.603], [3.51, 1.493, 8.39], [5.62, 2.829, 5.751], [5.017, 1.381, 7.857], [9.399, 10.341, 13.641], [6.523, 3.938, 11.588], [8.871, 6.285, 6.093], [3.899, 5.142, 11.489], [1.533, 2.644, 11.603], [7.275, 6.494, 6.434], [7.364, 4.566, 12.769], [0.039, 7.813, 12.489], [2.263, 4.556, 7.689], [8.531, 4.134, 8.018], [8.101, 10.234, 10.673], [10.399, 9.663, 6.955], [6.222, 5.468, 5.679], [3.064, 0.186, 9.2], [1.546, 8.326, 12.915], [7.186, 9.444, 7.015], [8.645, 2.881, 15.59], [4.098, 10.331, 24.563], [5.417, 9.834, 19.613], [9.355, 8.122, 20.418], [9.334, 2.685, 22.561], [7.594, 7.891, 24.517], [7.6, 10.334, 24.566], [5.845, 3.932, 24.145], [5.791, 2.876, 20.465], [7.596, 1.274, 23.04], [7.585, 4.01, 20.656], [9.043, 1.636, 18.663], [4.095, 2.638, 24.512], [0.524, 5.729, 18.593], [4.1, 6.519, 23.04], [9.347, 0.155, 22.752], [2.325, 3.701, 15.082], [4.094, 5.082, 24.571], [0.614, 1.83, 20.755], [2.34, 2.678, 22.56], [0.6, 5.078, 24.575], [9.342, 7.932, 22.56], [5.849, 0.156, 22.748], [5.728, 4.37, 18.945], [7.752, 7.717, 16.313], [2.342, 6.974, 18.576], [2.512, 2.801, 20.458], [7.639, 6.784, 20.972], [0.911, 9.103, 17.182], [5.849, 9.184, 24.138], [5.843, 2.682, 22.557], [3.984, 5.468, 19.227], [7.595, 5.083, 24.575], [9.19, 2.685, 20.462], [5.94, 1.848, 18.732], [0.59, 2.636, 24.516], [9.344, 3.933, 24.15], [5.953, 8.131, 20.45], [5.848, 5.403, 22.755], [4.144, 1.611, 20.973], [7.597, 6.522, 23.045], [4.006, 7.081, 20.786], [9.219, 6.776, 18.925], [2.351, 9.181, 24.138], [0.601, 6.516, 23.043], [7.346, 0.193, 18.898], [4.159, 2.06, 16.586], [2.356, 7.928, 22.553], [7.589, 2.64, 24.518], [4.104, 7.889, 24.511], [9.348, 5.406, 22.763], [2.183, 8.159, 20.379], [4.097, 1.27, 23.038], [9.579, 3.112, 17.226], [0.638, 6.781, 20.76], [7.534, 1.456, 20.86], [4.128, 4.145, 20.758], [0.605, 7.887, 24.51], [9.05, 9.476, 18.194], [2.348, 5.4, 22.753], [9.348, 9.185, 24.143], [2.02, 4.577, 19.545], [4.663, 7.685, 16.765], [0.598, 10.328, 24.569], [7.556, 5.452, 19.239], [4.423, 0.377, 18.018], [3.63, 4.49, 17.459], [2.345, 0.152, 22.749], [0.596, 1.268, 23.042], [2.346, 3.932, 24.145], [0.698, 4.456, 17.003], [5.85, 7.931, 22.553], [5.988, 5.403, 15.719], [3.407, 9.982, 16.508], [10.199, 6.716, 13.58], [2.326, 7.262, 15.512], [9.643, 9.633, 15.146], [2.503, 3.041, 16.728], [6.074, 7.199, 15.654], [0.98, 5.614, 14.867], [2.853, 9.502, 19.01], [8.117, 0.749, 13.613], [2.728, 1.752, 18.749], [9.857, 4.186, 19.302], [7.911, 4.328, 17.621], [2.726, 8.305, 16.93], [0.881, 0.326, 18.606], [6.274, 10.357, 17.303], [0.488, 9.341, 20.33], [9.549, 8.482, 16.632], [0.089, 4.133, 13.11], [7.713, 9.261, 20.387], [5.931, 6.771, 19.008], [5.857, 3.553, 16.918], [8.696, 2.908, 13.47], [0.83, 1.929, 16.997]]}, "structure_after_r2SCAN": {"cell_angstrom": [10.5, 10.5, 30.0], "elements": "O O O O O O Si O O O O Si O Si O O O O O O Si Si O O O Si O O Si Si O O Si O O O Si Si O O O Si O Si O Si O O O O O Si Si Si O O Si Si O Si O Si O Si O O O Si O O O Si O O O Hf O O O Hf Hf Hf O O O Hf Hf O O O O O O O O O O O Hf O O Hf O Hf O Hf O O Hf Hf O O Hf O O Hf Hf Hf O O O O O Hf Hf Hf O O O O O O Hf O O O Hf Hf O O Hf Hf O O O O O O O Ta Ta Y O O O O O Ta Y O O Ta O O O Y Y O", "tags": "100011010110110101000100011010111101001101001011100110001101101100100010121122221211212212122221111112212112212121122112222121111212211211122212111111111111111111111111", "positions_angstrom": [[11.005, 7.44, 16.282], [0.661, 9.747, 8.401], [6.392, 0.08, 6.136], [7.056, 6.276, 8.025], [-0.038, 1.35, 12.92], [6.647, 4.428, 9.991], [3.548, 4.322, 8.647], [0.782, 0.743, 10.457], [1.014, 5.761, 5.778], [2.113, 8.951, 10.591], [6.17, 8.162, 13.672], [2.032, 4.522, 6.077], [4.729, 6.57, 12.032], [6.63, 9.72, 10.108], [0.21, 8.219, 6.283], [8.513, 2.097, 9.667], [8.786, 9.761, 7.125], [3.653, 5.379, 9.865], [6.623, 9.384, 8.55], [3.448, 2.837, 9.295], [7.683, 5.137, 8.956], [5.301, 8.042, 12.307], [4.848, 4.446, 7.678], [6.923, 8.059, 6.2], [3.56, 4.6, 5.425], [10.288, 6.16, 9.801], [4.868, 4.027, 11.813], [0.083, 6.417, 8.189], [1.61, 10.133, 9.62], [8.781, 2.547, 8.15], [7.103, 2.468, 11.712], [2.448, 5.296, 12.178], [2.525, 9.227, 12.138], [4.058, 9.027, 12.494], [0.452, 0.403, 6.022], [2.267, 0.275, 12.541], [10.4, 6.648, 6.579], [6.131, 1.59, 6.703], [0.613, 4.863, 10.372], [9.72, 9.333, 12.473], [1.228, 3.154, 5.628], [1.167, 4.307, 11.814], [7.602, 1.926, 7.262], [0.953, 1.858, 6.589], [-0.011, 7.395, 10.837], [5.069, 4.354, 6.071], [8.718, 5.858, 9.951], [6.113, 8.494, 10.989], [5.94, 0.722, 10.234], [2.431, 1.623, 7.198], [10.278, 2.245, 7.643], [1.23, 1.332, 11.898], [7.428, 1.337, 10.612], [3.51, 1.493, 8.39], [5.62, 2.829, 5.751], [5.017, 1.381, 7.857], [9.47, 10.589, 13.467], [6.485, 4.015, 11.582], [8.871, 6.285, 6.093], [3.925, 5.297, 11.47], [1.777, 2.812, 11.644], [7.275, 6.494, 6.434], [7.356, 4.667, 12.733], [-0.053, 7.886, 12.398], [2.263, 4.556, 7.689], [8.531, 4.134, 8.018], [8.055, 10.316, 10.691], [10.399, 9.663, 6.955], [6.222, 5.468, 5.679], [3.064, 0.186, 9.2], [1.547, 8.16, 12.87], [7.186, 9.444, 7.015], [8.686, 3.256, 15.513], [4.637, 11.219, 24.112], [5.933, 10.603, 19.209], [9.888, 8.991, 19.951], [9.874, 3.572, 22.111], [8.133, 8.779, 24.067], [8.139, 11.222, 24.115], [6.384, 4.82, 23.695], [6.329, 3.7, 19.981], [8.136, 2.162, 22.59], [8.115, 4.818, 20.18], [9.595, 2.396, 18.271], [4.635, 3.526, 24.062], [1.082, 6.441, 18.17], [4.64, 7.406, 22.589], [9.886, 1.042, 22.301], [2.814, 4.388, 14.667], [4.634, 5.97, 24.12], [1.15, 2.656, 20.34], [2.88, 3.566, 22.11], [1.14, 5.966, 24.124], [9.881, 8.82, 22.109], [6.388, 1.043, 22.298], [6.315, 5.121, 18.376], [8.171, 8.296, 16.124], [2.826, 7.744, 18.183], [3.048, 3.624, 20.002], [8.22, 7.595, 20.497], [1.357, 9.771, 16.87], [6.389, 10.071, 23.687], [6.382, 3.57, 22.107], [4.567, 6.274, 18.675], [8.134, 5.971, 24.124], [9.727, 3.483, 20.041], [6.506, 2.591, 18.292], [1.13, 3.524, 24.065], [9.883, 4.821, 23.699], [6.485, 8.907, 20.024], [6.388, 6.29, 22.305], [4.688, 2.452, 20.517], [8.136, 7.41, 22.595], [4.554, 7.906, 20.343], [9.784, 7.639, 18.405], [2.89, 10.068, 23.687], [1.14, 7.404, 22.592], [7.852, 0.944, 18.531], [4.705, 2.776, 16.198], [2.896, 8.815, 22.103], [8.129, 3.528, 24.067], [4.643, 8.777, 24.06], [9.888, 6.294, 22.312], [2.715, 8.947, 19.94], [4.636, 2.157, 22.587], [10.069, 3.795, 16.817], [1.131, 7.622, 20.342], [8.063, 2.284, 20.43], [4.705, 4.974, 20.219], [1.145, 8.774, 24.059], [9.567, 10.201, 17.971], [2.888, 6.288, 22.302], [9.887, 10.073, 23.692], [2.525, 5.4, 19.199], [5.045, 8.268, 16.664], [1.138, 11.215, 24.118], [8.105, 6.238, 18.764], [4.944, 1.092, 17.562], [3.976, 5.227, 17.083], [2.884, 1.04, 22.298], [1.135, 2.156, 22.592], [2.886, 4.82, 23.695], [1.201, 5.121, 16.598], [6.389, 8.819, 22.103], [6.381, 6.04, 15.548], [3.957, 10.644, 16.051], [10.06, 6.863, 13.536], [2.88, 7.922, 15.142], [9.992, 10.046, 14.934], [3.017, 3.737, 16.317], [6.445, 7.815, 15.517], [1.468, 6.291, 14.479], [3.373, 10.299, 18.564], [8.133, 0.904, 13.548], [3.189, 2.541, 18.302], [10.382, 4.956, 18.879], [8.586, 5.194, 17.132], [3.164, 9.032, 16.537], [1.379, 1.09, 18.195], [6.793, 11.04, 16.918], [1.05, 10.167, 19.945], [9.97, 8.99, 16.481], [0.143, 4.286, 13.032], [8.205, 10.088, 20.077], [6.499, 7.525, 18.592], [6.659, 4.051, 16.419], [8.775, 3.094, 13.365], [1.304, 2.622, 16.516]]}, "run_times": ["melt and quench of 2 cells with the learned potential PET-MAD, 64 runs (168 atoms): 2,266 to 6,217 s each on 4 vCPUs (AMD EPYC, Intel Xeon).", "r²SCAN relaxation, 128 runs (168 atoms): 132 to 744 s each on 16 vCPUs (AMD EPYC, Intel Xeon).", "HSE06 single point, 4 runs (168 atoms): 416 to 631 s each on 16 vCPUs (AMD EPYC)."]}